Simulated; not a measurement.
{"formula": "Na3Ca2YbBiSb2", "space_group": "Amm2", "property": "effective masses", "method": {"name": "r²SCAN+rVV10 without spin–orbit coupling or phonons, as the bare bands' conductivity masses, averaged over each edge's carriers at 300 K", "program": "The DFT code and BoltzTraP2 26.3.1"}, "notes": ["A carrier's mass is the harmonic mean over directions.", "The distance to the next band is the least at one k-point, among the states within 0.1 eV of the edge.", "A density-of-states mass gives the effective density of states at 300 K, and can lie under the conductivity mass where a band isn't parabolic.", "Spin–orbit coupling on its heavy atoms can change the masses markedly.", "Values are capped at 50 mₑ. A heavier mass is only rough, and the interpolation's noise can make it far too light.", "Coordinates of k are in the reciprocal axes of the conventional cell.", "The remaining notes are on the crystal's structure and ground state.", "r²SCAN binds trivalent Yb too weakly, by about 0.6 eV for each Yb atom beyond its usual error, and divalent YbCl₂ by 0.4, in our tests against measurement.", "r²SCAN puts ytterbium's filled 4f states too high, so the real gap may be much wider than r²SCAN's.", "With spin–orbit coupling a gap in r²SCAN+rVV10 is usually too narrow, so it needn't be nearer the real one than the gap without."], "caution": "Some of these results are doubtful; see the notes after them.", "structure": {"cell": {"a": 4.686, "b": 13.768, "c": 7.995}, "sites": [["Na", "2a", 0, 0, 0], ["Na", "4d", 0, 0.1237, 0.3665], ["Ca", "4e", 0.5, 0.2104, 0.0331], ["Yb", "2b", 0.5, 0, 0.6614], ["Bi", "2b", 0.5, 0, 0.2476], ["Sb", "4d", 0, 0.1648, 0.7429]], "relaxed_in": "r²SCAN+rVV10", "starting_structure": "a calculated one from the Open Quantum Materials Database"}, "values": {"electron_mass_mₑ": 0.31, "electron_masses_by_direction_mₑ": {"along a": 0.22, "along b": 0.38, "along c": 0.4}, "electron_density_of_states_mass_mₑ": 0.42, "effective_density_of_conduction_states_at_300_K_per_cm3": 6.8e+18, "conduction_bottom_at": "zone-boundary point k = (0.5, 0, 0)", "distance_to_the_next_conduction_band_eV": 0.17, "hole_mass_mₑ": "over 50", "hole_masses_by_direction_mₑ": {"along a": 24, "along b": "over 50", "along c": "over 50"}, "hole_density_of_states_mass_mₑ": 30, "effective_density_of_valence_states_at_300_K_per_cm3": 4e+21, "valence_top_at": "Γ", "distance_to_the_next_valence_band_eV": 0.0}, "ground_state": {"method": "r²SCAN+rVV10", "program": "dft", "energy_above_hull_meV_per_atom": 28, "magnetic_order": "none"}, "notes_on_the_results": {"notes": ["Holes, whose edge lies at Γ: 23.8 mₑ along a, 550 along b and 790 along c, with a harmonic mean of 67. Their density-of-states mass, with all bands and valleys, is 29.5 mₑ. At the edge's own wavevector, the next band lies 0.03 eV lower. Among the states within 0.1 eV of the edge, that vertical distance falls to zero.", "HSE06 puts the conduction bottom at Γ, so the electrons' masses may differ from these.", "Spin–orbit coupling may invert these bands, which would make these masses false.", "The gap of these bands, 0.11 eV, is well under HSE06's, 1.10, so a light band's mass is probably too light.", "r²SCAN+rVV10 puts ytterbium's filled 4f states too high, so the holes here may be theirs where a real crystal's aren't.", "The remaining notes are on the crystal's structure and ground state.", "Spin–orbit coupling takes the ground state's density of states at the Fermi level from 0.00 to 4.17 per eV per atom."], "on_the_method": {"known_error": "We have no test on bands as narrow as its holes', whose masses depend strongly on the functional, and whose real carriers often hop as small polarons."}}, "run_times": {"this_property": ["r²SCAN+rVV10 single point with band energies, 6 runs (9 atoms, 96 k-points): from 15 s (bands at 48 k-points) to 85 s (bands at 139 k-points) on 16 vCPUs, summing to 3.2 min.", "BoltzTraP2, band interpolation and Boltzmann transport (9 atoms, 9 bands, 599 irreducible k-points): 20 s on 4 vCPUs (AMD EPYC).", "Together these used 53 vCPU-minutes."]}}